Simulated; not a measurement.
{"formula": "Bi3(O2)(PO4)3", "space_group": "C2", "property": "relaxed structure and formation energy", "method": {"name": "r²SCAN", "program": "dft", "known_error": "On oxides and halides in our tests, it missed measured formation enthalpies by 0.07 eV per atom and volumes by 1% on average. Its competing phases and elements may have used any of our builds. Put on one zero, their energies agreed within 0.13 meV per atom in nine of ten, but about one magnetic run in fifty ended in another state."}, "notes": ["A learned potential took the relaxation's first steps, and DFT finished it. No distortion of lower symmetry was looked for, except any that an order of spins or orbitals brings, so the crystal may be unstable against one.", "The values with spin–orbit coupling rest on a further run, with no atom moved and the spins started along c. All the others leave it out. In our tests on four compounds of Pb, formation energies lay 0.12 eV per atom below measured enthalpies on average without the coupling, and 0.03 below with it.", "The hull is built from a list of measured and predicted phases of these elements, in the same method. Most of those were relaxed by a learned potential and then loosely by DFT, which in a few left the potential's cell as it was.", "Without spin–orbit coupling, which lowers free atoms of Tl, Pb, Bi and Po, the cohesive energy is too high.", "A label such as Bi1 counts that element's sites, in the structure's order.", "The formation energy is relative to rhombohedral Bi, black P (measured enthalpies usually start from red P or else from white P, which lies higher) and O₂ molecules.", "Where the moments lie on non-metals, the gap in r²SCAN can be far narrower than a hybrid functional's.", "r²SCAN can choose the wrong magnetic order, or give one to a crystal that really has none."], "caution": "Some of these results are doubtful; see the notes after them.", "structure": {"cell": {"a": 12.227, "b": 7.071, "c": 6.471, "beta": 90.53}, "sites": [["Bi", "2a", 0, 0, 0], ["Bi", "4c", 0.2444, 0.7321, 0.333], ["P", "2b", 0, 0.042, 0.5], ["P", "4c", 0.2217, 0.709, 0.8316], ["O", "4c", 0.0154, 0.4436, 0.0888], ["O", "4c", 0.0607, 0.9203, 0.3398], ["O", "4c", 0.0796, 0.1653, 0.6275], ["O", "4c", 0.1214, 0.7712, 0.9569], ["O", "4c", 0.1879, 0.1747, 0.0052], ["O", "4c", 0.1974, 0.529, 0.7042], ["O", "4c", 0.2453, 0.3597, 0.3286]], "relaxed_in": "r²SCAN", "before_relaxation": {"source": "a calculated one from the Alexandria database", "space_group": "C2", "cell": {"a": 12.397, "b": 7.145, "c": 6.487, "beta": 90.5}, "sites": [["Bi", "2a", 0, 0, 0], ["Bi", "4c", 0.2455, 0.7344, 0.3343], ["P", "2b", 0, 0.0366, 0.5], ["P", "4c", 0.2251, 0.7156, 0.8318], ["O", "4c", 0.013, 0.4486, 0.0919], ["O", "4c", 0.0615, 0.9145, 0.3405], ["O", "4c", 0.0774, 0.1597, 0.6322], ["O", "4c", 0.1262, 0.7736, 0.9627], ["O", "4c", 0.1844, 0.1784, 0.006], ["O", "4c", 0.2005, 0.5403, 0.6966], ["O", "4c", 0.2423, 0.3692, 0.3263]]}}, "values": {"formation_energy_eV_per_atom": -1.866, "energy_above_hull_meV_per_atom": 17, "cohesive_energy_eV_per_atom": 4.7, "band_gap_eV": 3.0, "gap_is_direct": false, "least_direct_gap_eV": 3.19, "density_g_per_cm3": 5.6, "volume_Å3_per_atom": 13.99, "magnetic_order": "ferromagnetic", "kind_of_order_is_decided_in_this_method": false, "net_moment_μB_per_formula_unit": 2.0, "formation_energy_with_spin_orbit_eV_per_atom": -1.783, "band_gap_with_spin_orbit_eV": 2.99, "dimensions_of_bonding": 3, "is_polar": true, "nearest_neighbours_Å": {"O–O": 1.21, "P–O": 1.54, "Bi–O": 2.22}, "neighbours": {"Bi1 and Bi2": "8 O at 2.22 to 2.86 Å [more O from 3.19 Å]", "P1 and P2": "4 O at 1.54 Å", "O1": "1 O at 1.21 Å", "O2, O5 and O7": "1 P at 1.54 Å and 2 Bi at 2.37 to 2.63 Å", "O3, O4 and O6": "1 P at 1.54 Å and 2 Bi (1 at 2.22 to 2.23 and 1 at 2.86 Å)"}, "lowest_mixture_of_other_formulas": [{"formula": "BiPO4", "space_group": "P2_1/c", "share_of_atoms": 0.9, "formation_energy_eV_per_atom": -2.089, "structure_is_from": "the Materials Project"}, {"formula": "O2", "space_group": "C2/m", "share_of_atoms": 0.1, "formation_energy_eV_per_atom": -0.028, "structure_is_from": "the Materials Project"}], "energy_above_that_mixture_meV_per_atom": 17}, "notes_on_the_results": {"notes": ["The lowest orders that were compared lie within 1 meV per magnetic atom of each other, so in this method the crystal would order only below about 10 K, if at all, unless other pairs of spins couple more strongly.", "Through its 8 O, each Bi shares edges with 4 Bi and 2 P, and corners with 4 P. Through its 4 O, each P shares edges with 2 Bi, and corners with 4 Bi.", "Learned potentials relaxed some other structures of this formula and put them higher, and DFT didn't calculate them, so one may still be lower.", "The relaxed crystal is itself among the listed phases, one from Alexandria.", "The magnetic order is undecided, since the lowest states are too close to rank with confidence.", "The band gap runs from the top of the valence bands at a point near k = (0, 0.44, 0) in the majority spin to the bottom of the conduction bands at a point near k = (0.07, 0.42, 0.5) in the other. The least direct gap within one spin lies at the zone-boundary point k = (1, 0, −0.5). Here k is in the reciprocal axes of the conventional cell."]}, "run_times": {"relaxation_and_ground_state": ["The learned potential PET-MAD, first guess at the structure, which DFT may not use (20 atoms): 14 s on 4 vCPUs (Intel Xeon).", "r²SCAN single point, 7 runs (20 atoms): from 12 s (24 k-points, light settings) to 24 s (36 k-points, spin-polarised) on 4 vCPUs (AMD EPYC), summing to 2.2 min.", "r²SCAN single point, 5 runs (40 atoms, spin-polarised, light settings): from 12 s (12 k-points) to 15 s (16 k-points) on 16 vCPUs (AMD EPYC), summing to 66 s.", "r²SCAN relaxation, 4 runs (spin-polarised): from 23 s (20 atoms, 36 k-points, 9 steps) to 47 s (40 atoms, 81 k-points, 2 steps) on 16 vCPUs (AMD EPYC), summing to 2.1 min.", "r²SCAN single point with band energies, 3 runs (20 atoms, spin-polarised): from 12 s (24 k-points, bands at 17 k-points) to 41 s (162 k-points, bands at 52 k-points) on 16 vCPUs (AMD EPYC), summing to 94 s.", "r²SCAN+SOC single point with band energies (20 atoms, 24 k-points, bands at 17 k-points): 72 s on 16 vCPUs (AMD EPYC).", "Together these used 1.8 vCPU-hours."]}}